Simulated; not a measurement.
{"material": "amorphous Ge₄₀As₂₂Se₃₈", "nominal_atomic_percent": {"As": 22.0, "Ge": 40.0, "Se": 38.0}, "how_its_cells_were_made": "A learned potential (a NEP) cooled 6 melts of about 100 atoms (starting temperature 1200 K) at 0.7 K/ps, under 0.3 GPa, and another, PET-MAD, annealed them. VASP, in r²SCAN+rVV10 without spin, then relaxed each glass's atoms and volume at 0 K. The melts were cooled under a load, which was chosen to bring six trial glasses near their measured densities. So fast a quench leaves more disorder than a real glass has, and the composition may really crystallise or unmix.", "cell": "Number 4 of 6. One cell's values scatter about the glass's.", "atoms_in_the_cell": {"As": 22, "Ge": 40, "Se": 38}, "structure": {"method": "A learned potential's quench, last relaxed in r²SCAN+rVV10 by our DFT code.", "cubic_cell_side_angstrom": 13.702, "positions_angstrom": {"As": [[6.87, 13.6, 6.43], [2.22, 3.93, 10.87], [10.79, 9.12, 6.39], [5.62, 9.82, 7.14], [9.28, 2.61, 8.14], [2.04, 5.32, 8.89], [2.17, 7.9, 11.83], [6.54, 4.4, 10.06], [4.06, 4.66, 2.48], [12.82, 1.71, 12.22], [6.8, 2.55, 8.48], [10.09, 4.05, 1.3], [9.69, 5.52, 4.72], [6.43, 4.16, 6.59], [9.16, 6.1, 8.88], [13.02, 9.67, 7.2], [5.31, 8.18, 1.47], [1.88, 4.11, 3.53], [12.71, 12.98, 12.36], [2.88, 4.66, 0.37], [12.68, 8.65, 9.44], [4.67, 3.3, 11.16]], "Ge": [[2.77, 10.06, 12.95], [2.6, 0.99, 1.14], [6.28, 8.91, 4.91], [5.53, 5.91, 8.25], [11.1, 13.7, 3.13], [4.86, 12.24, 2.73], [1.22, 7.6, 9.53], [11.16, 7.26, 8.01], [0.29, 11.99, 6.57], [12.51, 10.2, 1.22], [8.83, 11.4, 2.68], [8.76, 4.69, 6.86], [8.15, 11.56, 11.66], [10.72, 2.08, 13.54], [13.3, 1.24, 3.41], [13.43, 4.58, 8.43], [7.33, 11.51, 7.51], [9.14, 0.75, 6.57], [7.59, 5.69, 3.44], [11.08, 2.02, 10.23], [10.17, 3.36, 3.67], [1.59, 6.74, 0.56], [9.63, 10.76, 7.85], [9.77, 8.11, 0.72], [4.73, 5.2, 12.64], [5.32, 9.97, 13.4], [9.2, 1.16, 4.16], [4.56, 2.28, 2.21], [2.41, 11.11, 7.84], [1.49, 12.29, 13.05], [10.97, 13.05, 10.01], [7.56, 4.08, 1.42], [4.62, 13.49, 9.95], [12.31, 7.31, 11.86], [1.73, 1.6, 9.82], [0.9, 8.37, 5.71], [12.45, 5.64, 2.23], [1.94, 2.21, 6.45], [6.9, 13.62, 3.92], [7.69, 7.67, 1.98]], "Se": [[0.97, 10.61, 4.65], [13.65, 2.21, 7.87], [8.46, 9.09, 3.9], [6.96, 5.74, 13.46], [2.58, 8.63, 7.76], [11.8, 4.47, 10.13], [3.59, 11.3, 9.96], [2.04, 12.46, 1.8], [9.95, 7.0, 12.38], [1.09, 6.38, 3.14], [13.26, 5.64, 13.53], [11.03, 11.49, 3.91], [4.15, 11.47, 6.18], [2.97, 0.48, 12.5], [5.83, 6.54, 4.9], [10.0, 10.46, 10.2], [12.48, 5.81, 6.58], [12.99, 9.51, 12.62], [13.39, 12.63, 10.04], [6.06, 12.03, 0.63], [4.62, 9.65, 3.3], [6.84, 9.47, 11.67], [7.13, 12.72, 9.6], [1.64, 0.69, 4.61], [3.62, 1.48, 7.98], [9.94, 10.48, 0.49], [10.85, 12.86, 7.41], [11.58, 8.01, 2.36], [4.41, 7.21, 11.35], [1.98, 9.01, 1.34], [10.31, 13.62, 0.86], [6.48, 2.06, 0.77], [5.25, 1.72, 4.37], [7.39, 7.62, 8.4], [2.56, 4.42, 5.82], [0.46, 2.12, 1.32], [12.42, 3.13, 4.57], [9.19, 2.37, 11.76]]}}, "density": {"method": "The volume that VASP's r²SCAN+rVV10 gave after the learned potential's quench.", "known_error": "It was about 4% under the measured density in 32 chalcogenide glasses and films.", "g_per_cm3": 4.88}, "thermal_conductivity": {"method": "Calculated by the harmonic theory of Allen and Feldman, in r²SCAN+rVV10 without spin, by our plane-wave PAW DFT code. That relaxed the cell's atoms again at its volume, to 0.003 eV/Å, and found its force constants by perturbation theory, at 300 eV and Γ. They were interpolated to 4×4×4 wavevectors, with the long-ranged forces of the Born charges. A mode's diffusivity sums its couplings to the others by the heat flux, and we gave that sum's delta function a Gaussian's standard deviation of 0.44 meV, which is four spacings of the lower half of the modes. The modes have Bose–Einstein statistics, and the structure is frozen at every temperature. Anharmonicity, the long free paths of sound waves, any electrons' heat and a film's interfaces are left out.", "known_error": "It usually reads low, and it failed its check on changes. For about 35 chalcogenide glasses and films at room temperature, it gave a median of about 0.75 of the measured value, and 0.6 to 1.15 for eight in ten. Most bulk selenides read about 0.7, as did Ge₂Sb₂Te₅, the best-measured film, while one laboratory's films and two Te-rich glasses mostly read high. It followed the changes among bulk Ge–Ga–Se glasses, but among like tellurides it did worse than assuming none. Other temperatures are unchecked, and many such glasses soften or crystallise below 600 K.", "at_300_k_w_per_m_k": 0.221, "along_x_y_and_z_at_300_k_w_per_m_k": [0.234, 0.21, 0.22], "by_temperature_w_per_m_k": {"100 K": 0.194, "150 K": 0.21, "200 K": 0.216, "250 K": 0.219, "300 K": 0.221, "400 K": 0.223, "500 K": 0.224, "600 K": 0.225}}, "dielectric_response": {"method": "Perturbation theory in r²SCAN+rVV10 by our DFT code, on one shifted k-point, with the ions' part from the harmonic modes at Γ. One soft mode can dominate that part in a cell.", "known_error": "These weren't checked against measurements, and defect levels in a quenched cell's gap can inflate them. In 99 chalcogenide cells the electronic constant was a median 6% above that of a method in VASP, and the static one 9%. In this cell, the program warned that the k-points may be too few for this response.", "electronic_dielectric_constant": 16.9, "static_dielectric_constant": 80.2, "mean_born_charges_e": {"As": -0.23, "Ge": 2.0, "Se": -1.97}}, "run_times": ["r²SCAN+rVV10 relaxation, perturbation theory with a field and Allen–Feldman sums in our DFT code (100 atoms): 1,133 s on 16 vCPUs (AMD EPYC)."]}